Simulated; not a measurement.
{"formula": "HfPd9Te2", "space_group": "P4/mmm", "property": "band gap", "method": {"name": "HSE06, without phonons or spin–orbit coupling", "program": "dft", "known_error": "In our tests HSE06 closed several narrow gaps, of up to 0.3 eV, and an optical one of 0.75 eV. A zero can also be false where the real crystal has a lower symmetry."}, "notes": ["The calculation keeps the crystal's symmetry, so it could miss a gap that needs orbitals or charges to order, or atoms to pair."], "structure": {"cell": {"a": 4, "c": 12.431}, "sites": [["Hf", "1a", 0, 0, 0], ["Pd", "1c", 0.5, 0.5, 0], ["Pd", "2e", 0, 0.5, 0.5], ["Pd", "2h", 0.5, 0.5, 0.3215], ["Pd", "4i", 0, 0.5, 0.1552], ["Te", "2g", 0, 0, 0.3401]], "relaxed_in": "r²SCAN", "starting_structure": "a calculated one from the Alexandria database"}, "values": {"band_gap_eV": 0.0, "band_gap_with_spin_orbit_eV": null}, "ground_state": {"method": "r²SCAN", "program": "dft", "energy_above_hull_meV_per_atom": 77, "band_gap_eV": 0.0, "band_gap_with_spin_orbit_eV": 0.0, "magnetic_order": "none"}, "notes_on_the_results": {"notes": ["HSE06 with spin–orbit coupling wasn't run, since so plain a metal would have no gap with it either."]}, "run_times": {"this_property": ["HSE06 single point with band energies (12 atoms, 147 k-points, bands at 13 k-points): 61 s on 16 vCPUs (Intel Xeon).", "HSE06 single point (12 atoms, 147 k-points): 50 s on 16 vCPUs (Intel Xeon).", "Together these used 30 vCPU-minutes."]}}